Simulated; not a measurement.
{"formula": "Ba3In2OsO9", "space_group": "Immm", "property": "Mössbauer parameters", "of": {"nucleus": "189Os"}, "method": {"name": "r²SCAN", "program": "dft", "known_error": "These runs use the DFT code's usual PAW data, as the ground state did."}, "notes": ["The parameters are for atoms at rest. Velocities are for the γ ray of 36.2 keV. The coupling is eQVzz, for the ground level's tabulated quadrupole moment Q of +860 mb (Stone, IAEA, INDC(NDS)-0833, 2021).", "The hyperfine field rests on the calculated magnetic order, leaves out its orbital and dipolar parts, which can be as large, and isn't given as a value. It has hardly been tested at this nucleus, and may be several times off.", "The isomer shift is against a source of ¹⁸⁹Ir, from the density at the nucleus by a straight line that is fitted to the measured shifts of 5 sites. So few sites, none of them in an alloy, make the known error itself unsure, and three of them are complex ions, which we calculated in salts of our own choice. We haven't compared this nucleus's calculated couplings with measured ones.", "Spin–orbit coupling is left out, which can move the gradients at and beside In and Os. In our tests it moved some heavy elements' by next to nothing, and Bi's in Bi₂Se₃ by over half.", "The gradients are those of the magnetic state, whose order, uneven filling of the orbitals or slight distortion can give a site a gradient or an asymmetry that the structure's symmetry forbids.", "The gradient at Os depends on how its open d shell is filled, which spin–orbit coupling, left out here, can change. In our tests on four salts of Fe with nearly degenerate d orbitals, the splittings were mostly 1.6 to 3 times too large.", "The remaining notes are on the crystal's structure and ground state.", "Without a U, r²SCAN can turn an insulating oxide or halide with moments into a metal.", "The magnetic orders were compared without spin–orbit coupling, which is strong on Os, and can change which is lowest.", "r²SCAN can give a metal moments that are too large, or that the real one lacks, and can choose the wrong order."], "caution": "The crystal's structure or ground state is in some doubt; see the notes after the results.", "values": {"sites": {"Os": {"isomer_shift_mm_per_s": -0.76, "quadrupole_coupling_mm_per_s": -8.98, "Vzz_1e21_V_per_m2": -12.6, "asymmetry": 0.38, "Vzz_axis": "along c", "contact_hyperfine_field_T": null}}}, "structure": {"cell": {"a": 5.887, "b": 8.304, "c": 17.664}, "sites": [["Ba", "4g", 0, 0.2379, 0], ["Ba", "8l", 0, 0.2561, 0.3379], ["In", "2b", 0, 0.5, 0.5], ["In", "2c", 0.5, 0.5, 0], ["In", "4i", 0, 0, 0.1691], ["Os", "4j", 0.5, 0, 0.3321], ["O", "4h", 0, 0.2419, 0.5], ["O", "8l", 0, 0.2695, 0.1702], ["O", "8m", 0.2498, 0, 0.087], ["O", "8m", 0.2617, 0, 0.2556], ["O", "8m", 0.2684, 0, 0.4087]], "relaxed_in": "r²SCAN", "starting_structure": "a guess, made by putting other elements into another crystal's structure, and relaxing or resizing it with learned potentials"}, "ground_state": {"method": "r²SCAN", "program": "dft", "energy_above_hull_meV_per_atom": 0, "magnetic_order": "ferromagnetic", "kind_of_order_is_decided_in_this_method": false}, "notes_on_the_results": {"notes": ["At Os the calculation gives a contact hyperfine field of −76.2 T, counted as positive along the crystal's net spin moment.", "By Löwdin's projections in the DFT code, Os's d orbitals hold 5.60 electrons, and dxy + dx²−y² − (dxz + dyz)/2 − dz² is −0.18, with z along the axis of Vzz. These counts move charge from anions to cations, so they compare only between sites with like neighbours, and to about 0.03 electron. A positive imbalance makes Vzz more positive, but uneven p orbitals, which aren't counted, often outweigh it.", "The remaining notes are on the crystal's structure and ground state.", "The magnetic order is undecided, since the lowest states are too close to rank with confidence.", "The gap depends on the order: in r²SCAN and on the same k-points, another state, with opposed spins and no net moment, has a gap of 0.21 eV.", "The ground state's Fermi level lies about 0.3 eV below a gap of about 0.5 eV, with 2 holes between them for every 30 atoms.", "Spin–orbit coupling takes the ground state's density of states at the Fermi level from 0.34 to 0.17 per eV per atom."]}, "run_times": {"this_property": ["r²SCAN single point with electric field gradients (30 atoms, 243 k-points, spin-polarised): 2.7 min on 16 vCPUs (Intel Xeon).", "r²SCAN single point with electric field gradients on a coarser k-mesh as a check (30 atoms, 135 k-points, spin-polarised): 5.8 min on 4 vCPUs (Intel Xeon).", "r²SCAN single point (30 atoms, 240 k-points, spin-polarised): 3.8 min on 16 vCPUs (Intel Xeon).", "Together these used 2.1 vCPU-hours."]}}